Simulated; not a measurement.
{"material": "amorphous Zr₆₉Mg₃₁ oxynitride with 23% N", "family": "amorphous high-κ oxides", "design": {"base": "Zr", "second": "Mg", "second_percent": 31, "third": null, "third_percent": 0, "fourth": null, "fourth_percent": 0, "nitrogen": 23}, "nominal_atomic_percent": {"Mg": 12.32, "N": 13.86, "O": 46.39, "Zr": 27.43}, "method": "One cell of this glass, which learned potentials quenched from the melt and DFT then relaxed. One cell's values scatter about the glass's. Springs kept the hot anions from pairing. So fast a quench leaves more disorder than a real glass has, and the composition may really crystallise or unmix. VASP then calculated the cells in r²SCAN+rVV10 at one k-point, without spin. A cell counts as relaxed if no force is over 0.15 eV/Å. A learned potential proposes how the ions follow a strain or a field, and directions in which it slides are pinned. That can leave one cell's modulus a fifth too high. The moduli are Voigt's averages, an upper bound. Neighbours are counted within 1.32 times the cation's usual distance to its three nearest anions, and their means are over the cations. The mean bond length averages each kind of bond's median. The formation energy is from the elements' crystals and molecules, whose runs had their own cutoff and k-meshes, with no correction. The electrons' responses are plain r²SCAN's. The spectrum is of independent electrons on a finer mesh, with the empty bands raised by HSE06's shift. Tauc's line is fitted where α is 30,000 to 200,000 per cm, and no gap is given where it ends well below the cells' lowest transitions. The index is at 633 nm, from ε∞ in a finite field, with that spectrum's dispersion.", "check_against_measurements": {"summary": "Against measurements on dense films and bulk glasses of oxides and oxynitrides, this method's mean error, and its root-mean-square error in a change, were: density 1% low and 5% (45 cases); Young's modulus 18% low and 21% (29 cases); index 1% high and 3% (34 cases); dielectric constant κ 3% low and 37% (76 cases); Tauc gap 13% low and 23% (31 cases, and 1 with no value). Over amorphous materials of all sorts, they were 1% high and 2% for 50 bond lengths, and 1% high and 13% for 53 coordination numbers. No formation energy or thermal conductivity was compared.", "properties": {"density": {"bar": "met", "least_change_taken_as_resolved": "12%"}, "Young's modulus": {"bar": "missed, with an error in a change of 21% (23% among films), against a bar of 11% and 64% for predicting no change", "least_change_taken_as_resolved": "26%"}, "refractive index": {"bar": "missed, with an error in a change of 4.1% among films, against a bar of 3.5% and 19% for predicting no change", "least_change_taken_as_resolved": "7%"}, "dielectric constant κ": {"bar": "missed, with an error in a change of 37% (45% among films), against a bar of 15% and 90% for predicting no change", "least_change_taken_as_resolved": "57%"}, "Tauc gap": {"bar": "missed, with an error in a change of 23%, against a bar of 9% and 39% for predicting no change", "least_change_taken_as_resolved": "26%"}, "mean bond length": {"bar": "missed, with an error in a change of 2.7% among films, against a bar of 2% and 22% for predicting no change", "least_change_taken_as_resolved": "4%"}, "mean coordination number": {"bar": "missed, with an error in a change of 13% (15% among films), against a bar of 10% and 69% for predicting no change", "least_change_taken_as_resolved": "17%"}}}, "known_limit": "In the comparison with measurements, five of nine films with much La or Zr had a calculated κ of 1.6 to 1.8 times the measured one, though two of LaLuO₃ had a third too little. So a rise in κ that comes from adding either may not be real.", "atoms_in_the_cell": {"Mg": 12, "N": 14, "O": 47, "Zr": 28}, "density_g_per_cm3": 4.824, "youngs_modulus_gpa": 127.598, "mean_coordination": 5.6, "mean_bond_length_angstrom": 2.109, "formation_energy_ev_per_atom": -2.965, "static_dielectric_constant": 21.964, "refractive_index": 2.234, "tauc_gap_ev": 3.798, "bulk_modulus_gpa": 105.419, "shear_modulus_gpa": 49.142, "electronic_dielectric_constant": 4.739, "hse06_gap_between_levels_at_gamma_ev": 3.472, "failures": [], "structure_from_the_learned_potential": {"cubic_cell_side_angstrom": 10.937, "positions_angstrom": {"Mg": [[1.675, 7.371, 9.918], [4.776, 5.358, 5.823], [7.191, 8.589, 0.958], [4.239, 5.597, 8.835], [10.841, 6.751, 4.121], [8.711, 0.828, 6.555], [1.619, 4.042, 5.31], [7.387, 3.317, 4.693], [3.875, 0.126, 8.078], [8.765, 7.908, 6.683], [10.303, 9.966, 0.763], [7.135, 1.706, 10.053]], "N": [[5.154, 9.08, 1.162], [10.588, 0.786, 7.39], [1.881, 1.842, 9.801], [0.575, 5.047, 6.783], [8.365, 5.696, 10.901], [10.594, 3.624, 8.965], [5.815, 6.837, 4.731], [2.954, 0.817, 4.576], [6.569, 0.764, 2.419], [7.613, 3.841, 8.835], [3.404, 6.648, 2.44], [10.862, 8.231, 2.479], [6.159, 1.391, 5.356], [0.308, 10.384, 9.867]], "O": [[8.648, 6.234, 7.631], [2.103, 10.469, 7.004], [6.561, 6.826, 1.969], [3.411, 7.285, 9.168], [7.622, 8.797, 3.164], [8.796, 2.432, 3.636], [2.136, 2.612, 6.643], [3.546, 4.026, 4.577], [0.585, 10.405, 4.614], [8.594, 10.714, 4.966], [0.812, 7.756, 8.238], [0.645, 2.457, 4.241], [6.872, 10.692, 10.52], [9.069, 4.84, 5.009], [2.392, 8.79, 0.153], [9.203, 9.223, 8.076], [9.348, 10.834, 2.182], [2.942, 4.388, 9.729], [9.495, 5.877, 2.719], [9.05, 8.555, 0.329], [4.499, 4.06, 1.525], [9.134, 1.566, 10.585], [2.078, 3.127, 1.824], [6.995, 4.596, 3.18], [8.432, 2.77, 6.437], [5.164, 1.98, 10.505], [7.37, 3.103, 0.68], [4.989, 9.45, 4.648], [4.601, 1.859, 7.515], [3.421, 8.099, 6.316], [9.25, 7.669, 4.858], [0.81, 6.551, 0.448], [0.989, 0.039, 1.616], [3.397, 1.003, 1.338], [5.864, 3.846, 6.007], [2.954, 9.179, 3.082], [7.421, 0.83, 8.147], [5.203, 9.513, 8.156], [5.674, 6.4, 7.592], [3.199, 5.228, 7.128], [7.179, 9.044, 6.637], [1.236, 7.783, 5.189], [5.577, 5.464, 10.304], [9.95, 3.361, 1.454], [6.651, 8.055, 9.795], [1.026, 5.089, 3.694], [3.911, 10.547, 9.979]], "Zr": [[7.181, 5.974, 9.149], [7.263, 9.754, 8.676], [1.836, 6.783, 6.825], [10.753, 1.51, 9.34], [0.204, 9.718, 8.029], [4.591, 8.609, 10.065], [4.911, 7.978, 2.966], [2.609, 9.517, 5.011], [8.411, 1.632, 1.878], [1.895, 1.317, 2.84], [1.672, 3.788, 8.266], [7.635, 6.514, 3.809], [5.333, 0.218, 0.918], [2.976, 4.726, 2.774], [9.474, 4.476, 7.129], [5.465, 8.089, 6.387], [3.466, 2.87, 0.074], [6.596, 2.635, 7.418], [9.861, 6.886, 0.988], [1.862, 7.953, 1.899], [4.295, 2.178, 5.525], [10.129, 3.956, 3.35], [9.084, 3.839, 10.496], [6.39, 4.86, 1.219], [2.104, 10.908, 10.831], [6.645, 10.729, 4.248], [9.593, 9.466, 3.705], [1.015, 1.059, 5.857]]}}, "structure_relaxed_by_dft": {"cubic_cell_side_angstrom": 10.93, "positions_angstrom": {"Mg": [[1.636, 7.36, 9.929], [4.762, 5.329, 5.799], [7.182, 8.602, 0.932], [4.245, 5.584, 8.818], [10.841, 6.758, 4.241], [8.678, 0.873, 6.49], [1.682, 4.072, 5.345], [7.411, 3.349, 4.733], [3.852, 0.128, 8.073], [8.729, 7.931, 6.652], [10.025, 10.317, 0.499], [7.154, 1.681, 10.082]], "N": [[5.135, 9.039, 1.133], [10.566, 0.761, 7.304], [1.874, 1.832, 9.746], [0.588, 5.081, 6.797], [8.414, 5.698, 10.903], [10.576, 3.615, 8.934], [5.84, 6.808, 4.721], [3.008, 0.801, 4.58], [6.538, 0.745, 2.443], [7.587, 3.857, 8.89], [3.425, 6.613, 2.457], [10.918, 8.113, 2.602], [6.249, 1.364, 5.377], [0.31, 10.379, 9.761]], "O": [[8.63, 6.269, 7.638], [2.111, 10.439, 6.97], [6.574, 6.816, 1.952], [3.326, 7.27, 9.043], [7.622, 8.798, 3.121], [8.825, 2.428, 3.715], [2.151, 2.62, 6.652], [3.579, 4.013, 4.565], [0.668, 10.543, 4.408], [8.645, 10.641, 4.974], [0.724, 7.723, 8.303], [0.694, 2.499, 4.266], [6.88, 10.67, 10.535], [9.101, 4.859, 5.026], [2.409, 8.748, 0.127], [9.15, 9.228, 8.065], [9.298, 10.859, 2.189], [2.984, 4.363, 9.739], [9.478, 5.854, 2.721], [9.072, 8.619, 0.39], [4.493, 4.032, 1.519], [9.201, 1.449, 10.625], [2.063, 3.071, 1.832], [7.009, 4.563, 3.166], [8.436, 2.817, 6.482], [5.155, 1.943, 10.525], [7.382, 3.078, 0.665], [4.999, 9.428, 4.64], [4.619, 1.831, 7.493], [3.429, 7.986, 6.168], [9.194, 7.673, 4.832], [0.81, 6.53, 0.483], [0.888, 0.044, 1.519], [3.349, 0.93, 1.338], [5.873, 3.83, 6.002], [2.955, 9.149, 3.071], [7.433, 0.852, 8.165], [5.162, 9.476, 8.13], [5.676, 6.383, 7.59], [3.194, 5.184, 7.121], [7.142, 9.078, 6.59], [1.061, 7.952, 5.42], [5.559, 5.56, 10.325], [9.924, 3.346, 1.5], [6.661, 8.076, 9.781], [1.051, 5.126, 3.744], [3.9, 10.509, 9.96]], "Zr": [[7.196, 5.992, 9.168], [7.22, 9.767, 8.636], [1.845, 6.822, 6.921], [10.754, 1.514, 9.247], [0.173, 9.678, 7.94], [4.55, 8.561, 10.034], [4.911, 7.96, 2.956], [2.614, 9.522, 4.997], [8.365, 1.678, 1.96], [1.84, 1.215, 2.856], [1.71, 3.787, 8.276], [7.653, 6.527, 3.785], [5.309, 0.192, 0.925], [2.959, 4.68, 2.776], [9.487, 4.525, 7.139], [5.46, 8.052, 6.371], [3.436, 2.828, 0.098], [6.602, 2.66, 7.463], [9.874, 6.941, 1.037], [1.873, 7.903, 1.897], [4.37, 2.151, 5.499], [10.153, 3.971, 3.388], [9.108, 3.841, 10.533], [6.366, 4.85, 1.233], [2.062, 10.85, 10.797], [6.686, 10.663, 4.272], [9.652, 9.47, 3.634], [1.044, 1.093, 5.842]]}}, "run_times": ["melt and quench on the learned potential PET-MAD-S 1.6 (with VASP's single points, to correct its pressure), 6 runs (100 to 103 atoms): 3,252 to 9,842 s each on 4 vCPUs (AMD EPYC, Intel Xeon).", "r²SCAN+rVV10 relaxation in VASP, 6 runs (100 to 103 atoms): 458 to 1,100 s each on 16 vCPUs (AMD EPYC, Intel Xeon).", "r²SCAN response to a field in VASP, 4 runs (100 to 103 atoms): 1,815 to 2,516 s each on 16 vCPUs (AMD EPYC).", "r²SCAN+rVV10 force constants in VASP, 4 runs (100 to 103 atoms): 573 to 975 s each on 16 vCPUs (AMD EPYC, Intel Xeon).", "r²SCAN+rVV10 elastic constants in VASP, 6 runs (100 to 103 atoms): 645 to 1,206 s each on 16 vCPUs (AMD EPYC).", "HSE06 levels in VASP, 4 runs (100 to 103 atoms): 230 to 279 s each on 16 vCPUs (AMD EPYC, Intel Xeon).", "r²SCAN optical spectrum in VASP, 4 runs (100 to 103 atoms): 525 to 1,053 s each on 16 vCPUs (AMD EPYC, Intel Xeon)."]}